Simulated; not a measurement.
{"formula": "Pt2Cu5Zn", "space_group": "Pbam", "property": "orbital make-up of the electronic states", "method": {"name": "r²SCAN, with Löwdin's projections of the states", "program": "our DFT code", "known_error": "In our tests on 61 crystals, our DFT code and VASP agreed within 0.05 eV on a centre and 1 point on a share nine times in ten, but another choice of orbitals often changes a share by 10 to 60% of itself, and typically moves a centre by 0.1 eV, or by 0.3 for an early metal's d and 0.7 for a metal's p."}, "notes": ["Our DFT code projects the states on free atoms' orbitals, made orthogonal by Löwdin's method, and our own script averages over energy, so counts and shares are approximate.", "A shell's centre is the mean energy of the middle 80% of its filled states, over all its element's atoms, and its marks are the means around their 10% and 90% points. Its count includes its share of the bonds, so a formally empty shell has one too.", "In our tests against measurement (in arXiv:1505.05245 and arXiv:2007.11150), r²SCAN put the d states of Zn and Cd 1.6 to 3.2 eV too high.", "Energies are from the Fermi level, and states are counted down to −12 eV, or −17 for Zn 3d. A shell may have gaps between its marks, so its centre is a mean and needn't be a level. Weight in a distant band can pull a mark far out, and the centre too.", "Densities of states are of both spins, and are converged to about 5%, except beside narrow peaks and in dips. Those at the Fermi level are averaged over about 0.1 eV, so beside a steep edge they take in its tail.", "These states are calculated without spin–orbit coupling, which would split Pt 5d."], "caution": "Some of these results are doubtful; see the notes after them.", "structure": {"cell": {"a": 5.256, "b": 10.508, "c": 3.674}, "sites": [["Pt", "4g", 0.2432, 0.3766, 0], ["Cu", "2b", 0, 0, 0.5], ["Cu", "4g", 0.2406, 0.128, 0], ["Cu", "4h", 0.0077, 0.7514, 0.5], ["Zn", "2d", 0, 0.5, 0.5]], "relaxed_in": "r²SCAN", "starting_structure": "a calculated one from the Alexandria database"}, "values": {"filled_shells": {"Pt 5d": {"electrons_per_atom": 9.3, "centre_eV": -3.34, "lower_mark_eV": -5.5, "upper_mark_eV": -1.2}, "Cu 3d": {"electrons_per_atom": 9.8, "centre_eV": -2.63, "lower_mark_eV": -4.4, "upper_mark_eV": -1.3}, "Zn 3d": {"electrons_per_atom": 10.0, "centre_eV": -7.42, "lower_mark_eV": -7.6, "upper_mark_eV": -6.3}}, "states_at_the_fermi_level_per_eV_per_atom": 0.21, "mean_states_per_eV_per_atom_in_ranges_from_the_fermi_level": {"−1.5 to 0 eV": 0.99, "−0.3 to 0 eV": 0.24, "0 to 0.3 eV": 0.19, "0 to 1.5 eV": 0.24}, "shares_at_the_fermi_level_percent": {"Cu 3d": 24, "Pt 5d": 21, "the rest": 55}, "states_at_the_fermi_level_per_eV_per_atom_of_its_element": {"Pt 5d": 0.17, "Cu 3d": 0.078, "Zn 3d": 0.005}}, "ground_state": {"method": "r²SCAN", "program": "our DFT code", "energy_above_hull_meV_per_atom": 0, "magnetic_order": "none"}, "notes_on_the_results": {"notes": ["Within 1.5 eV of the Fermi level the density of states, per eV and atom and averaged over about 0.1 eV, is highest (2.59) at the lower end of that range. Within 1.5 eV of the Fermi level it is lowest (0.18) at +0.30 eV.", "The rest of the states lies in shells that aren't named, such as most elements' outer s, or in no orbital, as between the atoms. At the Fermi level it is so large that the named shells are a poor description. Most metals' empty p shells aren't projected on, so their neighbours' counts and shares take in part of that weight."]}, "run_times": {"this_property": ["Our DFT code, r²SCAN single point with density of states (16 atoms, 280 k-points, 1,638-point k-mesh for the density of states): 1.7 min on 16 vCPUs (Intel Xeon)."]}}